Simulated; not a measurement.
{"formula": "MnB4", "space_group": "Immm", "property": "Bader charges", "method": {"name": "r²SCAN, with Bader's analysis of the density", "program": "our DFT code", "known_error": "In our tests on over 100 crystals, our DFT code's and VASP's mean charges of an element differed by 0.01 e in the median, and by about 0.3 e at most, in perchlorates, where our DFT code's match a calculation with all the electrons."}, "notes": ["A Bader charge is not an oxidation state: in a salt it's usually smaller, and in an alloy it also counts how the atoms share the space.", "Our own script averages the atoms' charges, and gives any maximum of the density on a bond between two like atoms of a non-metal or metalloid to those atoms.", "Electrons between the atoms, as in an electride, count as an atom's unless the density has a maximum there.", "The remaining notes are on the crystal's structure and ground state.", "A real form can lie above another if it is made at high pressure or temperature. DFT can also misrank two forms, as r²SCAN puts rutile above anatase, and hcp Co above bcc.", "r²SCAN can give a metal moments that are too large, or that the real one lacks, and can choose the wrong order."], "caution": "The crystal's structure or ground state is in some doubt; see the notes after the results.", "values": {"mean_charges_e": {"Mn": 0.77, "B": -0.19}, "mean_basin_volumes_Å3": {"Mn": 7.8, "B": 7.1}}, "structure": {"cell": {"a": 2.948, "b": 4.618, "c": 5.346}, "sites": [["Mn", "2a", 0, 0, 0], ["B", "8l", 0, 0.2033, 0.3406]], "relaxed_in": "r²SCAN", "starting_structure": "a calculated one from the Materials Project"}, "ground_state": {"method": "r²SCAN", "program": "our DFT code", "energy_above_hull_meV_per_atom": 12, "magnetic_order": "antiferromagnetic"}, "notes_on_the_results": {"notes": ["The remaining notes are on the crystal's structure and ground state.", "The crystal lies 12 meV per atom above another structure of this formula, one from the Materials Project in space group Pnnm."]}, "run_times": {"this_property": ["Our DFT code, r²SCAN single point with Bader charges (10 atoms, 1,296 k-points, spin-polarised): 15 s on 16 vCPUs (AMD EPYC)."]}}